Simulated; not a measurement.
{"material": "amorphous Hf₄₂Si₃₁Zr₂₇ oxide", "family": "amorphous high-κ oxides", "design": {"base": "Hf", "second": "Zr", "second_percent": 27, "third": "Si", "third_percent": 31, "fourth": null, "fourth_percent": 0, "nitrogen": 0}, "nominal_atomic_percent": {"Hf": 14.0, "O": 66.67, "Si": 10.33, "Zr": 9.0}, "method": "One cell of this glass, which learned potentials quenched from the melt and DFT then relaxed. One cell's values scatter about the glass's. Springs kept the hot anions from pairing. So fast a quench leaves more disorder than a real glass has, and the composition may really crystallise or unmix. VASP then calculated the cells in r²SCAN+rVV10 at one k-point, without spin. A cell counts as relaxed if no force is over 0.15 eV/Å. A learned potential proposes how the ions follow a strain or a field, and directions in which it slides are pinned. That can leave one cell's modulus a fifth too high. The moduli are Voigt's averages, an upper bound. Neighbours are counted within 1.32 times the cation's usual distance to its three nearest anions, and their means are over the cations. The mean bond length averages each kind of bond's median. The formation energy is from the elements' crystals and molecules, whose runs had their own cutoff and k-meshes, with no correction. The electrons' responses are plain r²SCAN's. The spectrum is of independent electrons on a finer mesh, with the empty bands raised by HSE06's shift. Tauc's line is fitted where α is 30,000 to 200,000 per cm, and no gap is given where it ends well below the cells' lowest transitions. The index is at 633 nm, from ε∞ in a finite field, with that spectrum's dispersion.", "check_against_measurements": {"summary": "Against measurements on dense films and bulk glasses of oxides and oxynitrides, this method's mean error, and its root-mean-square error in a change, were: density 1% low and 5% (45 cases); Young's modulus 18% low and 21% (29 cases); index 1% high and 3% (34 cases); dielectric constant κ 3% low and 37% (76 cases); Tauc gap 13% low and 23% (31 cases, and 1 with no value). Over amorphous materials of all sorts, they were 1% high and 2% for 50 bond lengths, and 1% high and 13% for 53 coordination numbers. No formation energy or thermal conductivity was compared.", "properties": {"density": {"bar": "met", "least_change_taken_as_resolved": "12%"}, "Young's modulus": {"bar": "missed, with an error in a change of 21% (23% among films), against a bar of 11% and 64% for predicting no change", "least_change_taken_as_resolved": "26%"}, "refractive index": {"bar": "missed, with an error in a change of 4.1% among films, against a bar of 3.5% and 19% for predicting no change", "least_change_taken_as_resolved": "7%"}, "dielectric constant κ": {"bar": "missed, with an error in a change of 37% (45% among films), against a bar of 15% and 90% for predicting no change", "least_change_taken_as_resolved": "57%"}, "Tauc gap": {"bar": "missed, with an error in a change of 23%, against a bar of 9% and 39% for predicting no change", "least_change_taken_as_resolved": "26%"}, "mean bond length": {"bar": "missed, with an error in a change of 2.7% among films, against a bar of 2% and 22% for predicting no change", "least_change_taken_as_resolved": "4%"}, "mean coordination number": {"bar": "missed, with an error in a change of 13% (15% among films), against a bar of 10% and 69% for predicting no change", "least_change_taken_as_resolved": "17%"}}}, "atoms_in_the_cell": {"Hf": 14, "O": 68, "Si": 11, "Zr": 9}, "density_g_per_cm3": 6.112, "youngs_modulus_gpa": 120.496, "mean_coordination": 5.559, "mean_bond_length_angstrom": 1.997, "formation_energy_ev_per_atom": -3.419, "static_dielectric_constant": 14.43, "refractive_index": 1.943, "tauc_gap_ev": 5.459, "bulk_modulus_gpa": 94.658, "shear_modulus_gpa": 46.782, "electronic_dielectric_constant": 3.677, "hse06_gap_between_levels_at_gamma_ev": 5.276, "failures": [], "structure_from_the_learned_potential": {"cubic_cell_side_angstrom": 10.895, "positions_angstrom": {"Hf": [[3.04, 7.538, 6.968], [10.234, 10.204, 0.597], [9.829, 4.798, 6.477], [2.544, 3.578, 1.406], [3.461, 0.018, 7.078], [6.529, 0.127, 4.678], [9.918, 3.339, 0.873], [4.558, 9.499, 0.382], [3.606, 9.127, 3.855], [8.458, 7.966, 5.019], [7.893, 3.134, 3.609], [6.922, 4.237, 0.511], [2.289, 6.006, 4.182], [1.107, 3.051, 8.15]], "O": [[9.576, 7.654, 8.884], [9.655, 8.364, 1.02], [1.782, 9.081, 4.392], [5.896, 10.585, 2.349], [1.74, 6.32, 6.019], [1.144, 0.004, 0.734], [6.944, 9.075, 5.975], [8.543, 3.872, 10.314], [3.912, 7.43, 5.042], [6.97, 0.923, 6.388], [5.388, 8.23, 3.096], [9.251, 10.357, 9.538], [9.479, 1.384, 0.092], [3.331, 10.19, 1.971], [4.286, 6.281, 7.868], [2.324, 5.66, 0.775], [10.326, 5.446, 0.387], [9.657, 6.537, 5.715], [10.747, 4.7, 8.415], [5.088, 1.009, 8.106], [5.896, 1.944, 3.922], [6.699, 7.495, 8.188], [2.225, 7.297, 9.023], [4.518, 10.485, 5.083], [5.82, 2.728, 10.551], [6.564, 6.333, 5.678], [7.629, 9.48, 3.614], [5.378, 3.807, 7.904], [2.102, 0.702, 5.784], [0.537, 6.601, 2.621], [4.081, 5.039, 4.094], [7.216, 2.541, 1.674], [10.888, 0.925, 4.613], [6.855, 10.046, 8.368], [1.598, 8.158, 0.547], [10.14, 9.677, 7.171], [7.92, 6.954, 3.324], [8.287, 1.131, 4.067], [3.667, 2.735, 4.952], [5.545, 0.105, 10.74], [2.634, 1.595, 8.23], [1.998, 1.607, 2.719], [8.564, 4.556, 2.096], [2.674, 4.206, 8.634], [8.271, 5.112, 7.806], [4.405, 3.13, 2.342], [0.736, 3.421, 6.209], [2.103, 9.384, 7.1], [6.25, 4.262, 3.976], [5.862, 5.566, 10.008], [3.782, 4.007, 10.754], [0.517, 9.363, 9.531], [0.913, 3.112, 0.399], [8.855, 3.723, 5.209], [9.813, 10.726, 2.391], [10.456, 1.781, 8.562], [1.768, 4.182, 3.366], [3.349, 1.56, 0.611], [3.138, 9.65, 9.901], [6.607, 8.499, 0.923], [9.92, 2.477, 2.758], [7.852, 6.407, 0.156], [7.774, 1.538, 8.808], [9.981, 9.078, 4.639], [2.919, 7.33, 2.668], [5.922, 5.86, 1.649], [4.684, 7.503, 10.759], [4.626, 9.052, 7.36]], "Si": [[6.262, 8.844, 7.464], [9.23, 1.167, 9.383], [2.38, 0.599, 1.508], [1.899, 8.618, 9.904], [6.192, 6.843, 0.321], [6.69, 0.701, 7.948], [10.032, 9.159, 8.648], [4.813, 3.335, 3.937], [1.757, 6.944, 1.581], [6.607, 9.109, 2.45], [9.778, 0.994, 3.448]], "Zr": [[9.336, 5.752, 9.511], [3.615, 5.749, 9.783], [5.509, 1.536, 1.297], [1.727, 2.375, 4.643], [6.273, 5.601, 7.569], [0.525, 10.026, 5.615], [9.387, 6.608, 1.852], [4.268, 2.745, 9.077], [5.705, 6.29, 3.895]]}}, "structure_relaxed_by_dft": {"cubic_cell_side_angstrom": 10.862, "positions_angstrom": {"Hf": [[3.022, 7.5, 6.933], [10.2, 10.173, 0.569], [9.828, 4.776, 6.465], [2.536, 3.595, 1.401], [3.424, 10.861, 7.084], [6.511, 0.117, 4.676], [9.892, 3.326, 0.881], [4.547, 9.478, 0.354], [3.605, 9.112, 3.828], [8.437, 7.946, 5.015], [7.865, 3.127, 3.612], [6.899, 4.227, 0.52], [2.256, 6.012, 4.154], [1.1, 3.024, 8.153]], "O": [[9.531, 7.63, 8.851], [9.64, 8.328, 1.002], [1.786, 8.998, 4.389], [5.886, 10.563, 2.36], [1.713, 6.281, 6.004], [1.14, 0.023, 0.69], [6.924, 9.059, 5.965], [8.526, 3.857, 10.29], [3.893, 7.395, 5.012], [6.953, 0.94, 6.376], [5.384, 8.218, 3.096], [9.195, 10.329, 9.5], [9.444, 1.377, 0.103], [3.325, 10.174, 1.941], [4.267, 6.234, 7.822], [2.298, 5.656, 0.754], [10.313, 5.417, 0.412], [9.636, 6.505, 5.682], [10.741, 4.693, 8.405], [5.047, 0.996, 8.076], [5.874, 1.937, 3.902], [6.672, 7.461, 8.175], [2.227, 7.28, 8.987], [4.5, 10.45, 5.076], [5.807, 2.713, 10.547], [6.54, 6.326, 5.673], [7.626, 9.45, 3.611], [5.363, 3.775, 7.921], [2.099, 0.687, 5.764], [0.56, 6.611, 2.619], [4.048, 5.024, 4.063], [7.229, 2.526, 1.672], [10.853, 0.903, 4.596], [6.822, 10.015, 8.354], [1.609, 8.172, 0.528], [10.056, 9.648, 7.117], [7.892, 6.934, 3.322], [8.256, 1.121, 4.053], [3.648, 2.733, 4.962], [5.551, 0.113, 10.711], [2.599, 1.563, 8.236], [2.002, 1.608, 2.693], [8.536, 4.544, 2.103], [2.676, 4.162, 8.639], [8.269, 5.096, 7.791], [4.383, 3.117, 2.338], [0.735, 3.389, 6.206], [2.063, 9.333, 7.087], [6.223, 4.252, 3.984], [5.87, 5.553, 9.966], [3.813, 4.026, 10.752], [0.499, 9.346, 9.472], [0.923, 3.09, 0.371], [8.841, 3.705, 5.204], [9.785, 10.686, 2.365], [10.395, 1.779, 8.534], [1.74, 4.176, 3.35], [3.347, 1.577, 0.571], [3.135, 9.656, 9.825], [6.596, 8.481, 0.914], [9.901, 2.47, 2.76], [7.844, 6.386, 0.177], [7.715, 1.552, 8.806], [9.978, 9.015, 4.585], [2.953, 7.323, 2.63], [5.89, 5.847, 1.643], [4.679, 7.484, 10.711], [4.599, 9.006, 7.336]], "Si": [[6.235, 8.809, 7.448], [9.171, 1.172, 9.364], [2.375, 0.616, 1.468], [1.893, 8.62, 9.84], [6.188, 6.832, 0.314], [6.651, 0.705, 7.931], [9.971, 9.137, 8.601], [4.784, 3.333, 3.937], [1.77, 6.955, 1.561], [6.605, 9.087, 2.442], [9.744, 0.98, 3.432]], "Zr": [[9.332, 5.728, 9.497], [3.616, 5.73, 9.741], [5.504, 1.54, 1.329], [1.711, 2.366, 4.629], [6.263, 5.555, 7.56], [0.525, 9.974, 5.587], [9.363, 6.591, 1.871], [4.235, 2.708, 9.096], [5.67, 6.277, 3.893]]}}, "run_times": ["melt and quench on the learned potential PET-MAD-S 1.6 (with VASP's single points, to correct its pressure), 6 runs (99 to 102 atoms): 5,897 to 6,237 s each on 4 vCPUs (AMD EPYC).", "r²SCAN+rVV10 relaxation in VASP, 6 runs (99 to 102 atoms): 212 to 452 s each on 16 vCPUs (AMD EPYC, Intel Xeon).", "r²SCAN response to a field in VASP, 4 runs (99 to 102 atoms): 641 to 1,849 s each on 16 vCPUs (AMD EPYC, Intel Xeon).", "r²SCAN+rVV10 force constants in VASP, 4 runs (99 to 102 atoms): 516 to 1,447 s each on 16 vCPUs (AMD EPYC, Intel Xeon).", "r²SCAN+rVV10 elastic constants in VASP, with no result: 1,196 s on 16 vCPUs (AMD EPYC).", "HSE06 levels in VASP, 4 runs (99 to 102 atoms): 124 to 268 s each on 16 vCPUs (AMD EPYC, Intel Xeon).", "r²SCAN optical spectrum in VASP, 4 runs (99 to 102 atoms): 461 to 676 s each on 16 vCPUs (AMD EPYC, Intel Xeon).", "r²SCAN+rVV10 elastic constants in VASP, 5 runs (99 to 102 atoms): 874 to 1,342 s each on 16 vCPUs (AMD EPYC, Intel Xeon)."]}